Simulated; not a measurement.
{"formula": "Zn2TeSe", "space_group": "R3m", "property": "point defect", "of": {"defect": "Te vacancy"}, "method": {"name": "r²SCAN+rVV10 supercell at one k-point, searched from several starting structures in PBEsol, corrected for its size, and set against HSE06's band edges", "program": "VASP 6.6.1, with our DFT code for the band edges and the permittivity, and pydefect 0.10.1 for the correction", "known_error": "Seven anion vacancies' levels were 0.6 eV from measured ones on average; formation energies were 0.5 eV off for Schottky and Frenkel pairs, nearly all in halides, and a like calculation of neutral oxygen vacancies was 0.8 eV off."}, "notes": ["Charges from +2 to −4 were calculated, in a supercell of 48 atoms whose images lie 11.0 Å apart. There, at one mean-value k-point, away from Γ, VASP relaxed 20 defect structures with PBEsol, and then, with r²SCAN+rVV10, the best at each charge that the defect held. A relaxation stops, often at its first step in the second functional, once it is predicted to gain under 4 meV more in the first or 8 meV in the second, and that gain is counted. One that runs out of steps may have up to 50 meV left. The size correction (after Kumagai and Oba) uses a static permittivity of 10.0 to 10.2 by axis.", "The remaining notes are on the crystal's structure and ground state.", "Without spin–orbit coupling, a narrow gap in r²SCAN+rVV10 of a compound of Sb, Te, Hg or Tl can be too wide as well as too narrow.", "With spin–orbit coupling a gap in r²SCAN+rVV10 is usually too narrow, so it needn't be nearer the real one than the gap without."], "caution": "Some of these results are doubtful; see the notes after them.", "structure": {"cell": {"a": 4.151, "c": 20.311}, "sites": [["Zn", "3a", 0, 0, 0], ["Zn", "3a", 0, 0, 0.4894], ["Te", "3a", 0, 0, 0.6189], ["Se", "3a", 0, 0, 0.1201]], "relaxed_in": "r²SCAN+rVV10", "starting_structure": "a calculated one from the Materials Project"}, "values": {"host_band_gap_eV": 1.55, "stable_charges": [2, 0, -2], "transition_levels": [{"charges": "+2/0", "above_valence_band_eV": 0.54, "below_conduction_band_eV": 1.0}, {"charges": "0/-2", "above_valence_band_eV": 1.49, "below_conduction_band_eV": 0.05}], "formation_energy_with_fermi_level_at_valence_band_top_eV": {"+2": 0.93, "0": 2.02, "-1": 3.71, "-2": 5.0}, "formation_energy_with_fermi_level_in_mid_gap_eV": 2.02, "growth_for_these_energies": {"favours_the_defect": "most", "chemical_potentials_from_elements_at_0_K_eV": {"Te": -1.07}, "in_equilibrium_with": ["the phases into which the crystal would decompose, in its place", "elemental Zn", "solid ZnTe from the Materials Project"]}, "opposite_growth": {"chemical_potentials_from_elements_at_0_K_eV": {"Te": 0.0}, "in_equilibrium_with": ["the phases into which the crystal would decompose, in its place", "elemental Te"], "adds_to_formation_energy_eV": 1.07}, "capture_of_a_carrier": {"charge_before": -2, "captures": "hole", "zero_phonon_line_eV": 1.29, "relaxation_energy_eV": 0.32, "mean_phonon_energy_meV": 19, "huang_rhys_factor": 16.5, "classical_barrier_to_nonradiative_capture_eV": 0.74, "emission_peak_if_radiative_eV": 0.97, "emission_width_at_300_K_eV": 0.31}}, "ground_state": {"method": "r²SCAN+rVV10", "program": "our DFT code", "energy_above_hull_meV_per_atom": 31, "magnetic_order": "none"}, "notes_on_the_results": {"notes": ["Aligned by the mean electrostatic potential, HSE06's valence-band top lies 0.26 eV below r²SCAN+rVV10's, and its conduction-band bottom 0.26 eV above r²SCAN+rVV10's, whose gap is 1.02 eV with the supercell's settings. These values leave out spin–orbit coupling, which narrows the ground state's gap by 0.26 eV. Unless it is said below, a deep level stays put while those edges move, so its depth changes by that edge's shift.", "The level (+2/0) takes more than one electron at once (negative U), and there the charge +1 lies 0.75 eV higher with its electron self-trapped (and its self-interaction taken out). The level (0/−2) takes more than one electron at once (negative U), and there the charge −1 lies 0.21 eV higher.", "At a charge of +2, its 4 nearest Zn (at first 2.59 to 2.63 Å away) move about 0.5 Å outwards. At a charge of 0, its 4 nearest Zn (at first 2.59 to 2.63 Å away) move by up to 0.6 Å outwards and 0.7 Å inwards. At a charge of −2, one Zn atom nearby moves 1.4 Å towards the site, and then has 2 Zn at 2.42 to 2.88 Å and 2 Te at 2.83 Å, while 2 other Zn atoms move 0.7 to 1.0 Å towards the site.", "These energies put the crystal 31 meV per atom above its competing phases of other formulas, so it is taken as level with them, which narrows the chemical potentials' range or fixes them.", "At a charge of −2 the defect can capture a hole from the valence-band top, which frees 1.29 eV. The atoms then move, by 4.1 amu^½ Å in mass-weighted distance, and give 0.32 eV to phonons, so the emission peaks at 0.97 eV. Of that relaxation, 0.06 eV is the correction for the cell's size, mostly for the ions' polarisation beyond it. The motion and its forces are only those within the cell. By the forces that set off that motion, the phonons' mean energy is 19 meV, and so the Huang–Rhys factor is 16. That makes the band 0.18 eV wide at half its height in the cold, and 0.31 eV at 300 K. The two states' parabolas cross 0.74 eV up, which is the classical barrier to capture without light. Any error in HSE06's gap passes into these energies. This capture is at the level (−1/−2), 1.29 eV above the valence-band top and 0.26 eV below the conduction-band bottom. That isn't among the levels above, since the state at a charge of −1 misses being stable by 0.21 eV where it comes nearest. In that state, with one unpaired electron and 63% of the atoms' spin on four Zn and two Se, one Zn atom nearby moves 1.4 Å towards the site, and then has 3 Zn at 2.72 to 2.95 Å and 2 Te at 2.81 to 2.84 Å, while one other Zn atom moves 0.8 Å towards the site. Stiff modes rule the phonons' mean energy, so the Huang–Rhys factor is a lower bound. In our tests in GaN, this method's emission peaks were 0.15 to 0.9 eV too low.", "That near the conduction-band bottom, and at so high a charge, (0/−2) may not lie in the gap at all, given the error of the correction for the cell's size.", "With the Fermi level at the valence-band top, the formation energy is 2.22 eV at a charge of +1, 7.62 eV at −3 and 9.99 eV at −4. By these runs those charges are never stable, and in a larger cell the defect may not keep −3 and −4.", "The level (0/−2) lies inside r²SCAN's own conduction band, and would leave the gap if it moved with that edge to HSE06's. Only the nearest neighbours are listed, so longer bonds may be left out.", "The remaining notes are on the crystal's structure and ground state.", "Another structure of this formula, one from Alexandria in space group I-42d, lies 17 meV per atom below the crystal."]}, "run_times": {"this_property": ["Our DFT code, r²SCAN single point, 2 runs (4 atoms): 4 s (108 k-points) and 7 s (392 k-points) on 4 vCPUs.", "Our DFT code, r²SCAN single point with band energies, 3 runs (4 atoms): from 5 s (108 k-points, bands at 68 k-points) to 9 s (108 k-points, bands at 3 k-points) on 4 vCPUs, summing to 19 s.", "Our DFT code, HSE06 single point (4 atoms, 196 k-points): 26 s on 16 vCPUs (Intel Xeon).", "Our DFT code, r²SCAN DFPT Γ-point phonons, permittivity and Born charges with their ground state (4 atoms, 256 k-points, 864-point k-mesh for the density and further k-points of its own for the field's response): 2.5 min on 4 vCPUs (Intel Xeon Platinum 8488C).", "pydefect, finite-size charge corrections, 27 runs: 2 to 3 s each on 4 vCPUs, summing to 59 s.", "Its runs, timed or not, include those on the perfect crystal, and any on an element, but not those behind its hull of competing phases."]}}